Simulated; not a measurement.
{"formula": "Sr3Pt", "space_group": "Cmcm", "property": "one free layer's structure and bands, and the energy to peel it off the crystal", "method": {"name": "r²SCAN+rVV10", "program": "dft", "known_error": "In our tests its exfoliation energies lay within the wide scatter of measurements for three crystals and 35% under the one measurement for a fourth, and of gapless layers only graphene has been compared, whose work function it put 0.3 eV too low."}, "notes": ["The layer's values leave out spin–orbit coupling.", "The layer was relaxed with about 14 Å of vacuum between its images, keeping its symmetry, and wasn't tested for distortions or unstable vibrations. Its cell is converged to about 0.3% by its stress, with any steps made between relaxations in fixed cells.", "The space group and the ground state are the bulk crystal's, as are the sizes of the errors in the later notes, though their warnings about the method hold for the layer too."], "caution": "Some of these results are doubtful; see the notes after them.", "structure": {"free_layer": {"layer_group_in_its_standard_setting": "pmmn", "cell": {"a": 4.278, "b": 10.041, "gamma": 90.0}, "columns": ["element", "x", "y", "height_Å"], "atoms": [["Sr", 0.75, 0.25, -2.304], ["Sr", 0.25, 0.5723, -1.338], ["Sr", 0.25, 0.9277, -1.338], ["Sr", 0.75, 0.0723, 1.338], ["Sr", 0.75, 0.4277, 1.338], ["Sr", 0.25, 0.75, 2.304], ["Pt", 0.25, 0.25, -0.204], ["Pt", 0.75, 0.75, 0.204]], "relaxed_in": "r²SCAN+rVV10"}, "bulk_crystal": {"cell": {"a": 4.285, "b": 14.034, "c": 9.95}, "sites": [["Sr", "4c", 0, 0.0846, 0.25], ["Sr", "8f", 0, 0.3479, 0.0698], ["Pt", "4c", 0, 0.7394, 0.25]], "relaxed_in": "r²SCAN+rVV10", "starting_structure": "a calculated one from the Open Quantum Materials Database"}}, "values": {"exfoliation_energy_meV_per_Å2": 48.9, "exfoliation_energy_meV_per_atom": 261, "layer_band_gap_eV": 0.0, "layer_states_at_fermi_level_per_eV_per_atom": 0.73, "layer_work_function_eV": 2.7, "layer_magnetic_order": "none", "layer_thickness_between_outermost_nuclei_Å": 4.61, "layer_strain_when_freed_percent": {"least": -0.2, "greatest": 0.9}, "layer_spacing_in_the_crystal_Å": 7.02, "shortest_contact_between_layers_Å": 4.34}, "ground_state": {"method": "r²SCAN+rVV10", "program": "dft", "energy_above_hull_meV_per_atom": 21, "magnetic_order": "none"}, "notes_on_the_results": {"notes": ["Those differ slightly, which adds to the error of any difference between the runs, and can by itself fail a check.", "The shortest contact between the crystal's layers is Sr–Sr, which may be partly a chemical bond, unlike those in the van der Waals crystals of our tests.", "The remaining notes are on the crystal's structure and ground state.", "Another structure of this formula, one from OQMD in space group P6_322, lies 16 meV per atom below the crystal."]}, "run_times": {"this_property": ["r²SCAN+rVV10 single point, 9 runs (8 atoms, 780 k-points): 23 s to 2.0 min each on 16 vCPUs, summing to 7.3 min.", "r²SCAN+rVV10 single point, 2 runs (8 atoms, 78 k-points, cell with vacuum): 77 to 94 s each on 4 vCPUs (Intel Xeon).", "r²SCAN+rVV10 single point, 2 runs (8 atoms, 78 k-points, spin-polarised, cell with vacuum): 87 s to 2.2 min each on 16 vCPUs (Intel Xeon).", "r²SCAN+rVV10 relaxation in a fixed cell, 4 runs (8 atoms, 78 k-points, cell with vacuum): from 43 s (3 steps) to 76 s (4 steps) on 16 vCPUs, summing to 4.0 min.", "r²SCAN+rVV10 single point with band energies (8 atoms, 78 k-points, bands at 84 k-points, cell with vacuum): 21 s on 16 vCPUs (AMD EPYC).", "Together these used 4.3 vCPU-hours."]}}